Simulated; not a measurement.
{"formula": "KGeWO5", "space_group": "C2/c", "property": "magnetic ordering temperature, exchange couplings and magnons", "method": {"name": "r²SCAN+U (U = 3 eV on W) fit to collinear orders' energies, with a classical Monte Carlo", "program": "The DFT code and UppASD 6.0.2", "known_error": "On oxides and fluorides with a U it was mostly too low, and came within a quarter of the measured ordering temperature for 7 of 9 in our first test but only 1 of 11 in a second, where it gave 0.1 to 2 times the measured one, and it was far too high for a ferromagnetic iodide."}, "notes": ["The couplings are from the energies of collinear orders, with the relaxed crystal held. 16 runs were made, in cells of up to 32 atoms. The k-meshes have 24 to 45 points.", "The magnons are from linear spin-wave theory without anisotropy.", "The Curie–Weiss temperature is much rougher than an ordering temperature, and can have the wrong sign where couplings compete.", "A coupling's neighbours are the number of such pairs that an atom of its first site has, on average.", "With the same couplings, quantum spins S would have mean-field and Curie–Weiss temperatures (S + 1)/S times as large as these classical ones.", "With a U the couplings and magnons may still be too strong. Classical spins order too low, which can hide that in the temperature.", "The values leave out spin–orbit coupling.", "The remaining notes are on the crystal's structure and ground state.", "The gap in r²SCAN+U may be too narrow, but a U on Mo or W can also open a gap in a crystal that is really a metal.", "The magnetic orders were compared without spin–orbit coupling, which is strong on W, and can change which is lowest.", "r²SCAN+U can choose the wrong magnetic order, or give one to a crystal that really has none.", "A U can give moments to a compound with one d electron that really has none, as it does the metal SrVO₃, and VO₂, whose ions really pair."], "values": {"neel_temperature_K": 34, "mean_field_temperature_K": 59, "curie_weiss_temperature_K": 27, "model_keeps_the_order": true, "magnon_bandwidth_meV": 48, "fastest_magnon_speed_km_per_s": 8.9, "slowest_magnon_speed_km_per_s": 3.6, "mean_spins_with_what_they_induce_μB": {"W": 1.0}, "chief_couplings": [{"pair": "W–W", "distance_Å": 3.73, "neighbours": 2, "spins": "parallel", "J_meV": 5.04}, {"pair": "W–W", "distance_Å": 5.79, "neighbours": 2, "spins": "opposed", "J_meV": -2.54}, {"pair": "W–W", "distance_Å": 6.03, "neighbours": 4, "spins": "opposed", "J_meV": 0.25}, {"pair": "W–W", "distance_Å": 7.45, "neighbours": 2, "spins": "parallel", "J_meV": 0.51}]}, "structure": {"cell": {"a": 6.985, "b": 9.245, "c": 7.452, "beta": 115.26}, "sites": [["K", "4e", 0, 0.33, 0.25], ["Ge", "4e", 0, 0.6914, 0.25], ["W", "4a", 0, 0, 0], ["O", "4e", 0, 0.0484, 0.25], ["O", "8f", 0.0879, 0.2008, 0.6054], ["O", "8f", 0.2037, 0.4266, 0.8985]], "relaxed_in": "r²SCAN+U (U = 3 eV on W)", "starting_structure": "a calculated one from the Alexandria database"}, "ground_state": {"method": "r²SCAN+U", "program": "dft", "energy_above_hull_meV_per_atom": 52, "magnetic_order": "antiferromagnetic"}, "notes_on_the_results": {"notes": ["They are fitted to E = −Σ J e·e over pairs of unit vectors, so a positive J favours parallel spins. There are 7 couplings, out to 7.5 Å, which take in those of longer bonds. Of the couplings, 3 are too small to tell from none, and taken as none. The fit misses the energies by 0.10 meV per spin, where those energies span 15 meV per spin.", "All of one atom's couplings add up to: W +15.2 meV. In such a sum each counts as positive where it favours this order. In the model, parallel spins lie 4.1 meV per spin above this order, with the structure held.", "In the model this order is stable against every small turn, so no spiral, canting or other order lies lower."]}, "run_times": {"this_property": ["r²SCAN+U single point, 15 runs (spin-polarised): from 11 s to 41 s (both of those: 32 atoms, 24 k-points) on 16 vCPUs (Intel Xeon), summing to 5.4 min.", "r²SCAN+U single point (16 atoms, 45 k-points, spin-polarised): 21 s on 4 vCPUs (Intel Xeon).", "UppASD, classical Heisenberg Monte Carlo temperature scan with the model's ground state and spin waves (4 spins and 20 couplings per cell, supercells of some thousands of spins): 16 s on 16 vCPUs (Intel Xeon).", "Together these used 92 vCPU-minutes."]}}